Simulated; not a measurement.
{"formula": "Rb2Tc3Se6", "space_group": "C2/c", "property": "electric field gradients and quadrupole couplings", "method": {"name": "r²SCAN+rVV10", "program": "dft", "known_error": "In our tests on 74 crystals, 83 quadrupole couplings of various elements lay typically 10% from the measured ones, and within 25% four times in five, though small ones can be far off."}, "notes": ["The gradients are for atoms at rest. Vzz is the tensor's principal value of largest size. A coupling is the size of eQVzz/h, for the isotope's tabulated quadrupole moment Q (Stone, IAEA, INDC(NDS)-0833, 2021). A site's number counts its element's sites in the structure's order."], "caution": "Some of these results are doubtful; see the notes after them.", "values": {"sites": {"Rb1": {"Vzz_1e21_V_per_m2": 7.33, "asymmetry": 0.83, "Vzz_axis": "at 77° to its shortest bond (to Se)", "isotope": "87Rb", "quadrupole_coupling_size_MHz": 23.7, "highest_NQR_line_MHz": 13.1}, "Rb2": {"Vzz_1e21_V_per_m2": 3.7, "asymmetry": 0.26, "Vzz_axis": "at 76° to its shortest bond (to Se)", "isotope": "87Rb", "quadrupole_coupling_size_MHz": 11.9, "highest_NQR_line_MHz": 6.04}, "Rb3": {"Vzz_1e21_V_per_m2": -4.48, "asymmetry": 0.49, "Vzz_axis": "at 89° to its shortest bond (to Se)", "isotope": "87Rb", "quadrupole_coupling_size_MHz": 14.5, "highest_NQR_line_MHz": 7.53}, "Tc1": {"Vzz_1e21_V_per_m2": 2.93, "asymmetry": 0.13, "isotope": "99Tc", "quadrupole_coupling_size_MHz": 9.13, "highest_NQR_line_MHz": 1.52}, "Tc2": {"Vzz_1e21_V_per_m2": 2.57, "asymmetry": 0.78, "isotope": "99Tc", "quadrupole_coupling_size_MHz": 8.01, "highest_NQR_line_MHz": 1.27}, "Tc3": {"Vzz_1e21_V_per_m2": -2.96, "asymmetry": 0.81, "isotope": "99Tc", "quadrupole_coupling_size_MHz": 9.22, "highest_NQR_line_MHz": 1.45}, "Se1": {"Vzz_1e21_V_per_m2": 51.4, "asymmetry": 0.71}, "Se2": {"Vzz_1e21_V_per_m2": 5.04, "asymmetry": 0.35}, "Se3": {"Vzz_1e21_V_per_m2": -27.6, "asymmetry": 0.87}, "Se4": {"Vzz_1e21_V_per_m2": -2.85, "asymmetry": 0.55}, "Se5": {"Vzz_1e21_V_per_m2": -4.03, "asymmetry": 0.52}, "Se6": {"Vzz_1e21_V_per_m2": 3.47, "asymmetry": 0.34}}}, "structure": {"cell": {"a": 17.592, "b": 10.067, "c": 12.435, "beta": 91.29}, "sites": [["Rb", "4e", 0, 0.1245, 0.25], ["Rb", "4e", 0, 0.7241, 0.25], ["Rb", "8f", 0.1101, 0.2462, 0.0198], ["Tc", "8f", 0.1607, 0.3431, 0.4763], ["Tc", "8f", 0.2097, 0.1745, 0.6226], ["Tc", "8f", 0.2115, 0.1111, 0.4171], ["Se", "8f", 0.0336, 0.4645, 0.4207], ["Se", "8f", 0.0875, 0.131, 0.517], ["Se", "8f", 0.1506, 0.0787, 0.7986], ["Se", "8f", 0.1638, 0.4039, 0.6708], ["Se", "8f", 0.1678, 0.2817, 0.2817], ["Se", "8f", 0.2402, 0.4562, 0.9367]], "relaxed_in": "r²SCAN+rVV10", "starting_structure": "a calculated one from the Materials Project"}, "ground_state": {"method": "r²SCAN+rVV10", "program": "dft", "energy_above_hull_meV_per_atom": 0, "magnetic_order": "none"}, "notes_on_the_results": {"notes": ["Where the asymmetry is near 1, Vzz's sign and axis say little.", "The remaining notes are on the crystal's structure and ground state.", "At its size, the gap in r²SCAN+rVV10 is typically 20 to 40% too narrow, by our tests, and can be under half the real one."]}, "run_times": {"this_property": ["r²SCAN+rVV10 single point with electric field gradients (44 atoms, 36 k-points): 68 s on 16 vCPUs (Intel Xeon)."]}}